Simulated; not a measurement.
{"formula": "La5Sn2O12", "space_group": "C2/m", "property": "surface energy and work function", "of": {"face": "(1 0 0)", "terminations": ["half a plane of O, with 2 O at 0.09 Å and 2 La at 0.50 Å beneath it as cut", "half a plane of O, with LaSn2O4 at 1.95 Å beneath it as cut"]}, "method": {"name": "r²SCAN on a slab", "program": "dft", "known_error": "In our r²SCAN tests on four faces of Fe and Ni, work functions were 0.25 to 1.0 eV too low, and Fe's mean surface energy matched measurement; other magnets' are untested."}, "notes": ["The slab was started in the crystal's magnetic order, and no other was tried at the face.", "The surface stress is rough: in our test on one face of a metal, it went from 0.8 to 1.9 N/m with the mesh and the thickness.", "The cut leaves half of one plane on each side, and a face that ends in a whole plane can have very different values.", "The cut breaks 12.5 La–O (2.43 to 2.53 Å) and 4.2 Sn–O (2.05 Å) bonds per nm², for the two new faces together.", "The slab's two sides differ, so its energy and stress are their means, and any pair of numbers is in the order of the terminations.", "The slab is bare and stoichiometric. A learned potential (PET-OMat) chose its cut and starting positions, from which r²SCAN relaxed it, with its middle held. A reconstruction may have been missed, and no other thickness was tried.", "The values leave out spin–orbit coupling.", "The remaining notes are on the crystal's structure and ground state.", "r²SCAN can give a metal moments that are too large, or that the real one lacks, and can choose the wrong order."], "caution": "Some of these results are doubtful; see the notes after them.", "structure": {"cell": {"a": 13.099, "b": 6.216, "c": 7.751, "beta": 107.09}, "sites": [["La", "2a", 0, 0, 0], ["La", "4i", 0.3027, 0, 0.6605], ["La", "4i", 0.3055, 0, 0.1428], ["Sn", "4h", 0, 0.2431, 0.5], ["O", "4i", -0.0001, 0, 0.682], ["O", "4i", 0.4986, 0, 0.6788], ["O", "8j", 0.1556, 0.2482, 0.0757], ["O", "8j", 0.1632, 0.2655, 0.5834]], "relaxed_in": "r²SCAN", "starting_structure": "a calculated one from the Alexandria database", "slab": {"atoms": 76, "thickness_A": 12.5, "surface_cell": {"a": 7.75, "b": 12.43, "gamma": 90.0}}}, "values": {"mean_surface_energy_J_per_m2": 0.95, "work_function_eV": [4.63, 3.84], "mean_tensile_surface_stress_averaged_over_directions_N_per_m": 1.1, "outer_atoms_move_out_from_slab_middle_A": [{"O": -0.21}, {"O": -0.66}]}, "ground_state": {"method": "r²SCAN", "program": "dft", "energy_above_hull_meV_per_atom": 64, "magnetic_order": "ferromagnetic", "kind_of_order_is_decided_in_this_method": false}, "notes_on_the_results": {"notes": ["Relaxing forms new O–O bonds of 1.28 Å.", "It moves O atoms by up to 1.1 Å, so the values are of a face that has rearranged, and may no longer end as it was cut.", "Another cut of this face gives 0.99 J/m², as the mean of its two sides.", "The remaining notes are on the crystal's structure and ground state.", "The crystal's carriers and moments are those of holes in its anions' p bands. A functional without exact exchange spreads such holes too far, and so can a hybrid on the same symmetric structure. A real crystal would probably trap them, on single anions or in bonds between two, and not be a magnetic metal."]}, "run_times": {"this_property": ["The learned potential PET-OMat, first guess at the structure, which DFT may not use (19 atoms): 8 s on 4 vCPUs (AMD EPYC).", "The learned potential PET-OMat, screening and relaxations of candidate slabs, 3 runs (at most 96 atoms): from 86 s (1 face) to 5.3 min (14 faces) on 16 vCPUs, summing to 8.8 min.", "r²SCAN relaxation in a fixed cell, 7 runs (spin-polarised, cell with vacuum): from 96 s (38 atoms, 30 k-points, 6 steps) to 9.0 min (76 atoms, 15 k-points, 12 steps) on 16 vCPUs (AMD EPYC), summing to 30 min.", "r²SCAN single point, 12 runs: from 56 s (19 atoms, 9×9×9 k-mesh, spin-polarised) to 8.2 min (76 atoms, 40 k-points, spin-polarised, cell with vacuum) on 16 vCPUs (AMD EPYC), summing to 37 min.", "r²SCAN single point with band energies, 4 runs (cell with vacuum): from 2.6 min (76 atoms, 45 k-points, bands at 14 k-points) to 12 min (76 atoms, 40 k-points, bands at 17 k-points, spin-polarised) on 16 vCPUs (AMD EPYC), summing to 25 min.", "Together these used 27 vCPU-hours.", "These runs were for 6 cuts of its faces together."]}}